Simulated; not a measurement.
{"formula": "Sr3YFe2O8", "space_group": "Cm", "property": "magnetic ground state among collinear orders", "method": {"name": "r²SCAN+U (U = 2.5 eV on Fe)", "program": "dft", "known_error": "On oxides and halides with a U in our tests, it told rightly whether a magnet has a net moment or is an antiferromagnet in 158 of 184, missed measured ordered moments by 0.3 μB on average, and gave an order to 10 of 11 that really have none. Its competing phases and elements may have used any of our builds. Put on one zero, their energies agreed within 0.13 meV per atom in nine of ten, but about one magnetic run in fifty ended in another state."}, "notes": ["The moments are spins alone, and a site's is that within a sphere whose radius is about 0.4 of its atom's shortest bond.", "A label such as Fe2 counts that element's sites, in the structure's order.", "In our tests on oxides, the gap in r²SCAN with a U missed measured ones by 0.5 eV on average, and was about as often too wide as too narrow."], "caution": "Some of these results are doubtful; see the notes after them.", "values": {"magnetic_order": "ferromagnetic", "kind_of_order_is_decided_in_this_method": false, "net_moment_μB_per_formula_unit": 9.0, "magnetisation_T": 0.57, "site_moments_μB": {"Fe2": 3.81, "Fe1": 3.47, "O1": 0.12, "O4": 0.07, "O2": 0.21, "O3": 0.06, "O5": 0.11, "O6": 0.11}, "list_of_orders_from_another_structure_or_filling": [{"order": "spins opposed in none of the Fe–Fe pairs at 3.81 Å, all at 6.75 Å and all at 6.99 Å", "energy_meV_per_magnetic_atom": -1.9}, {"order": "parallel spins", "energy_meV_per_magnetic_atom": 0}, {"order": "spins opposed in half of the Fe–Fe pairs at 3.81 Å, all at 6.75 Å and all at 6.99 Å", "energy_meV_per_magnetic_atom": 19.3}, {"order": "spins opposed in half of the Fe–Fe pairs at 3.81 Å, all at 6.75 Å and none at 6.99 Å", "energy_meV_per_magnetic_atom": 19.6}, {"order": "spins opposed in all of the Fe–Fe pairs at 3.81 Å, all at 6.75 Å and all at 6.99 Å", "energy_meV_per_magnetic_atom": 166}]}, "structure": {"cell": {"a": 12.614, "b": 5.358, "c": 5.437, "beta": 90.02}, "sites": [["Sr", "2a", 0, 0, 0], ["Sr", "2a", 0.2068, 0, 0.5035], ["Sr", "2a", 0.5006, 0, 0.5071], ["Y", "2a", 0.7151, 0, 0.0297], ["Fe", "2a", 0.3454, 0, 0.0053], ["Fe", "2a", 0.8561, 0, 0.5044], ["O", "2a", 0.0109, 0, 0.5179], ["O", "2a", 0.189, 0, 0.0274], ["O", "2a", 0.5458, 0, 0.9748], ["O", "2a", 0.6949, 0, 0.4456], ["O", "4b", 0.3412, 0.2522, 0.7665], ["O", "4b", 0.3585, 0.2458, 0.2439]], "relaxed_in": "r²SCAN+U (U = 2.5 eV on Fe)", "starting_structure": "a guess, made by putting other elements into a known structure and scaling its cell"}, "ground_state": {"method": "r²SCAN+U", "program": "dft", "energy_above_hull_meV_per_atom": 42}, "notes_on_the_results": {"notes": ["By their coarse meshes of k-points, the list's energies can be several meV off.", "The runs in the list of orders had another structure, spin state or filling of the orbitals than the ground state, so their energies don't measure the coupling of its spins.", "The crystal's relaxation began in space group Amm2 with 14 atoms in the primitive cell, and didn't keep that symmetry.", "The magnetic order is undecided, since an order that lay near or below parallel spins in rougher runs has no final run on this structure. The values are for the lowest that has one. The pairs that O bridges at over 140° are Fe–O–Fe at 3.82 Å (172 to 174°).", "This is the lowest state found from 13 collinear starts. The list's distances and energies, per Fe, are from rougher runs with fewer k-points, on the structure to which parallel spins first relaxed. With the two compared states relaxed and with the full k-points, the best other state (spins opposed in half of the pairs at 3.81 Å, half at 6.75 Å and half at 6.99 Å) lies 10.5 meV per Fe higher. The list leaves out further states, from +19.6 up. In the list, the state at +166 is a metal.", "Parallel spins gain 42 meV per Fe by a distortion that changes the crystal's symmetry, to which an opposed order led.", "Another order, which lay 1.9 meV per Fe below parallel spins in the rougher runs, has no final run on this state's structure. So their lead may be smaller.", "The electrons with a U may settle in several states, and this is the lowest that a search found in this cell."]}}